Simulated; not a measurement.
{"formula": "In8Sn", "space_group": "I4/mmm", "property": "relaxed structure and formation energy", "method": {"name": "r²SCAN", "program": "dft", "known_error": "On alloys and other crystals with few anions or none in our tests, it missed measured formation enthalpies by 0.05 eV per atom and volumes by 1.5% on average. Its competing phases and elements may have used any of our builds. Put on one zero, their energies agreed within 0.13 meV per atom in nine of ten, but about one magnetic run in fifty ended in another state."}, "notes": ["A learned potential took the relaxation's first steps, and DFT finished it. No distortion of lower symmetry was looked for, except any that an order of spins or orbitals brings, so the crystal may be unstable against one.", "The hull is built from a list of measured and predicted phases of these elements, in the same method. Most of those were relaxed by a learned potential and then loosely by DFT, which in a few left the potential's cell as it was.", "The states at the Fermi level are averaged over about 0.1 eV.", "A label such as In1 counts that element's sites, in the structure's order.", "The formation energy is relative to tetragonal In and grey Sn.", "Our list of phases has no other structure of this formula, so none was compared.", "r²SCAN puts grey tin, the reference for Sn, about 0.1 eV per atom too far below white tin, the metal (against the real difference in Mehl et al., arXiv:2010.07168). So a metal's formation energy can be about 0.1 eV too high for each Sn atom, as our fit to measured intermetallics also finds, with a wide scatter. That changes its energy above the hull only where elemental Sn is a competing phase."], "structure": {"cell": {"a": 9.531, "c": 5.231}, "sites": [["In", "8h", 0.3337, 0.3337, 0], ["In", "8i", 0.3329, 0, 0], ["Sn", "2a", 0, 0, 0]], "relaxed_in": "r²SCAN", "before_relaxation": {"source": "a calculated one from the Alexandria database", "space_group": "I4/mmm", "cell": {"a": 9.726, "c": 5.195}, "sites": [["In", "8h", 0.3334, 0.3334, 0], ["In", "8i", 0.3333, 0, 0], ["Sn", "2a", 0, 0, 0]]}}, "values": {"formation_energy_eV_per_atom": 0.019, "energy_above_hull_meV_per_atom": 37, "cohesive_energy_eV_per_atom": 2.48, "band_gap_eV": 0.0, "states_at_fermi_level_per_eV_per_atom": 0.38, "unenhanced_sommerfeld_coefficient_mJ_per_K2_per_mol_of_atoms": 0.89, "density_g_per_cm3": 7.25, "volume_Å3_per_atom": 26.4, "magnetic_order": "none", "formation_energy_with_spin_orbit_eV_per_atom": 0.02, "band_gap_with_spin_orbit_eV": 0.0, "states_at_fermi_level_with_spin_orbit_per_eV_per_atom": 0.37, "dimensions_of_bonding": 3, "is_polar": false, "nearest_neighbours_Å": {"In–In": 3.17, "In–Sn": 3.17}, "neighbours": {"In1": "10 In (2 at 3.17, 2 at 3.18 and 6 at 3.45 Å) and 2 Sn at 3.44 Å [cuboctahedron]", "In2": "1 Sn at 3.17 Å and 11 In (3 at 3.18 and 8 at 3.45 Å) [cuboctahedron]", "Sn": "12 In (4 at 3.17 and 8 at 3.44 Å) [cuboctahedron]"}, "lowest_mixture_of_other_formulas": [{"formula": "In", "space_group": "Cmce", "share_of_atoms": 0.889, "formation_energy_eV_per_atom": -0.019, "lies_below_the_elements_reference": true, "structure_is_by_analogy": true}, {"formula": "Sn", "share_of_atoms": 0.111}], "energy_above_that_mixture_meV_per_atom": 37}, "notes_on_the_results": {"notes": ["The values with spin–orbit coupling rest on a further run, with no atom moved. All the others leave it out. The coupling's change in the states at the Fermi level is only rough, above all near a band's edge, since its tetrahedra aren't corrected for the bands' curvature.", "The relaxed crystal is itself among the listed phases, one from Alexandria.", "No moments survive from a start with parallel spins."]}, "run_times": {"relaxation_and_ground_state": ["The learned potential PET-MAD, first guess at the structure, which DFT may not use (9 atoms): 10 s on 4 vCPUs (Intel Xeon).", "r²SCAN single point, 3 runs (9 atoms): from 9 s (160 k-points, light settings) to 11 s (160 k-points, spin-polarised, light settings) on 4 vCPUs (AMD EPYC), summing to 30 s.", "r²SCAN relaxation (9 atoms, 160 k-points, 8 steps): 23 s on 4 vCPUs (AMD EPYC).", "r²SCAN relaxation (9 atoms, 360 k-points, 5 steps): 10 s on 16 vCPUs (AMD EPYC).", "r²SCAN single point with band energies (9 atoms, 180 k-points, bands at 129 k-points): 10 s on 16 vCPUs (AMD EPYC).", "r²SCAN single point with density of states (9 atoms, 81 k-points, 648-point k-mesh for the density of states): 19 s on 4 vCPUs (AMD EPYC).", "r²SCAN+SOC single point with density of states (9 atoms, 81 k-points, 648-point k-mesh for the density of states): 16 s on 16 vCPUs (AMD EPYC).", "Together these used 15 vCPU-minutes."]}}